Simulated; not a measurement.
{"series": "Ions by the loss of O from Sc(O)X, in the gas", "what_changes": "the ligand X", "about": "These values are gathered from the members' own records, and the series may have further members that aren't given here. A pair of members is compared in the methods that have both. The methods disagree on it if two put it in opposite orders, each by more than any stated margin, and it's otherwise too close to tell if one is within that margin. Signs are counted likewise. A percentage is null where the mean size is within the margin. Agreement between methods doesn't show that they're right.", "quantities": [{"quantity": "the threshold at 0 K of dissociative attachment, with the electron on what is lost, in eV", "methods_and_checks": ["A threshold is the least energy that an electron has to bring for the parts at rest, with no barrier or resonance calculated, and a negative one means that the step gives out energy. Single points in PySCF, in a triple-zeta basis with diffuse functions (quadruple zeta for CCSD(T)), on ωB97X-D3(BJ) structures, with a shared spin–orbit shift and, unless the value is vertical, zero-point energy. A member may never have been made. Each ion has the lowest form that any start reached. Other isomers weren't searched for, and may lie lower. Thresholds of attachment aren't checked against measurements."], "members": [{"member": "e⁻ + ScOF → ScF + O⁻ (X = F)", "note": "In ωB97M-V, ScF is a mixture of spins (⟨S²⟩ is 0.35, against 0.00 for a pure singlet), and no energy is corrected for that.", "ωB97M-V": 5.1, "PBE0-D3(BJ)": 5.26, "r²SCAN-D4": 5.45, "B2GP-PLYP-D3(BJ)": 5.39, "CCSD(T)": 5.27}, {"member": "e⁻ + ScOCl → ScCl + O⁻ (X = Cl)", "note": "The methods disagree on the spin of ScCl: the triplet is lower in PBE0-D3(BJ) and r²SCAN-D4, by up to 0.09 eV. The relaxed ScCl is taken as the singlet in every method. In ωB97M-V, ScCl is a mixture of spins (⟨S²⟩ is 0.41, against 0.00 for a pure singlet), and no energy is corrected for that.", "ωB97M-V": 5.43, "PBE0-D3(BJ)": 5.58, "r²SCAN-D4": 5.76, "B2GP-PLYP-D3(BJ)": 5.79, "CCSD(T)": 5.71}, {"member": "e⁻ + ScOBr → ScBr + O⁻ (X = Br)", "note": "The methods disagree on the spin of ScBr: the singlet is lower in ωB97M-V, by up to 0.06 eV. The relaxed ScBr is taken as the triplet in every method. ωB97M-V is 0.36 eV from CCSD(T) for this value, so the main value is unsure.", "ωB97M-V": 5.58, "PBE0-D3(BJ)": 5.55, "r²SCAN-D4": 5.75, "B2GP-PLYP-D3(BJ)": 5.88, "CCSD(T)": 5.95}, {"member": "e⁻ + ScO(OH) → Sc(OH) + O⁻ (X = OH, hydroxo)", "note": "In ωB97M-V, Sc(OH) is a mixture of spins (⟨S²⟩ is 0.17, against 0.00 for a pure singlet), and no energy is corrected for that.", "ωB97M-V": 5.07, "PBE0-D3(BJ)": 5.25, "r²SCAN-D4": 5.47, "B2GP-PLYP-D3(BJ)": 5.34, "CCSD(T)": 5.16}], "agreement": {"margin": 0.05, "all methods": {"on_each_member's_sign": {"agree": 4, "disagree": 0}, "on_each_pair's_order": {"agree": 4, "disagree": 0, "too_close_to_tell": 2}}, "PBE0-D3(BJ) against ωB97M-V": {"on_each_member's_sign": {"agree": 4, "disagree": 0}, "on_each_pair's_order": {"agree": 4, "disagree": 0, "too_close_to_tell": 2}, "mean_difference": 0.115, "mean_absolute_difference_as_percent_of_the_mean_size": 2.5, "mean_absolute_difference_in_changes_between_members_as_percent_of_their_mean_size": 34.4}, "r²SCAN-D4 against ωB97M-V": {"on_each_member's_sign": {"agree": 4, "disagree": 0}, "on_each_pair's_order": {"agree": 4, "disagree": 0, "too_close_to_tell": 2}, "mean_difference": 0.312, "mean_absolute_difference_as_percent_of_the_mean_size": 5.9, "mean_absolute_difference_in_changes_between_members_as_percent_of_their_mean_size": 38.2}, "B2GP-PLYP-D3(BJ) against ωB97M-V": {"on_each_member's_sign": {"agree": 4, "disagree": 0}, "on_each_pair's_order": {"agree": 5, "disagree": 0, "too_close_to_tell": 1}, "mean_difference": 0.305, "mean_absolute_difference_as_percent_of_the_mean_size": 5.8, "mean_absolute_difference_in_changes_between_members_as_percent_of_their_mean_size": 15.1}, "CCSD(T) against ωB97M-V": {"on_each_member's_sign": {"agree": 4, "disagree": 0}, "on_each_pair's_order": {"agree": 5, "disagree": 0, "too_close_to_tell": 1}, "mean_difference": 0.228, "mean_absolute_difference_as_percent_of_the_mean_size": 4.3, "mean_absolute_difference_in_changes_between_members_as_percent_of_their_mean_size": 51.1}}}, {"quantity": "the threshold at 0 K of dissociative ionisation, in eV", "methods_and_checks": ["A threshold is the least energy that an electron has to bring for the parts at rest, with no barrier or resonance calculated, and a negative one means that the step gives out energy. Single points in PySCF, in a triple-zeta basis with diffuse functions (quadruple zeta for CCSD(T)), on ωB97X-D3(BJ) structures, with a shared spin–orbit shift and, unless the value is vertical, zero-point energy. A member may never have been made. Each ion has the lowest form that any start reached. Other isomers weren't searched for, and may lie lower. The check that follows covers only the members that are marked as within it. On 16 measured thresholds of dissociative ionisation (of halomethanes, three hydrides and three carbonyls), ωB97M-V is off by a mean of 0.25 eV (2.1%), which passes the limit of 3% that was set beforehand, as do its trends."], "members": [{"member": "e⁻ + ScOF → ScF⁺ + O + 2 e⁻ (X = F)", "note": "ωB97M-V is 0.41 eV from CCSD(T) for this value, so the main value is unsure. CCSD(T) is unsure, since its triples move it by 0.63 eV for this value.", "ωB97M-V": 13.03, "PBE0-D3(BJ)": 13.05, "r²SCAN-D4": 13.41, "B2GP-PLYP-D3(BJ)": 13.33, "CCSD(T)": 13.43}, {"member": "e⁻ + ScOCl → ScCl⁺ + O + 2 e⁻ (X = Cl)", "note": "ωB97M-V is 0.41 eV from CCSD(T) for this value, so the main value is unsure. CCSD(T) is unsure, since its triples move it by 0.65 eV for this value.", "ωB97M-V": 13.37, "PBE0-D3(BJ)": 13.37, "r²SCAN-D4": 13.74, "B2GP-PLYP-D3(BJ)": 13.68, "CCSD(T)": 13.78}, {"member": "e⁻ + ScOBr → ScBr⁺ + O + 2 e⁻ (X = Br)", "note": "ωB97M-V is 0.41 eV from CCSD(T) for this value, so the main value is unsure. CCSD(T) is unsure, since its triples move it by 0.65 eV for this value.", "ωB97M-V": 13.42, "PBE0-D3(BJ)": 13.41, "r²SCAN-D4": 13.78, "B2GP-PLYP-D3(BJ)": 13.71, "CCSD(T)": 13.83}, {"member": "e⁻ + ScO(OH) → Sc(OH)⁺ + O + 2 e⁻ (X = OH, hydroxo)", "note": "ωB97M-V is 0.40 eV from CCSD(T) for this value, so the main value is unsure. CCSD(T) is unsure, since its triples move it by 0.62 eV for this value.", "ωB97M-V": 12.7, "PBE0-D3(BJ)": 12.71, "r²SCAN-D4": 13.08, "B2GP-PLYP-D3(BJ)": 13.0, "CCSD(T)": 13.11}], "agreement": {"margin": 0.05, "all methods": {"on_each_member's_sign": {"agree": 4, "disagree": 0}, "on_each_pair's_order": {"agree": 5, "disagree": 0, "too_close_to_tell": 1}}, "PBE0-D3(BJ) against ωB97M-V": {"on_each_member's_sign": {"agree": 4, "disagree": 0}, "on_each_pair's_order": {"agree": 5, "disagree": 0, "too_close_to_tell": 1}, "mean_difference": 0.005, "mean_absolute_difference_as_percent_of_the_mean_size": 0.1, "mean_absolute_difference_in_changes_between_members_as_percent_of_their_mean_size": 4.0}, "r²SCAN-D4 against ωB97M-V": {"on_each_member's_sign": {"agree": 4, "disagree": 0}, "on_each_pair's_order": {"agree": 5, "disagree": 0, "too_close_to_tell": 1}, "mean_difference": 0.373, "mean_absolute_difference_as_percent_of_the_mean_size": 2.8, "mean_absolute_difference_in_changes_between_members_as_percent_of_their_mean_size": 2.8}, "B2GP-PLYP-D3(BJ) against ωB97M-V": {"on_each_member's_sign": {"agree": 4, "disagree": 0}, "on_each_pair's_order": {"agree": 5, "disagree": 0, "too_close_to_tell": 1}, "mean_difference": 0.3, "mean_absolute_difference_as_percent_of_the_mean_size": 2.3, "mean_absolute_difference_in_changes_between_members_as_percent_of_their_mean_size": 2.4}, "CCSD(T) against ωB97M-V": {"on_each_member's_sign": {"agree": 4, "disagree": 0}, "on_each_pair's_order": {"agree": 5, "disagree": 0, "too_close_to_tell": 1}, "mean_difference": 0.408, "mean_absolute_difference_as_percent_of_the_mean_size": 3.1, "mean_absolute_difference_in_changes_between_members_as_percent_of_their_mean_size": 1.2}}}, {"quantity": "the threshold at 0 K of dissociative attachment, with the electron on what remains, in eV", "methods_and_checks": ["A threshold is the least energy that an electron has to bring for the parts at rest, with no barrier or resonance calculated, and a negative one means that the step gives out energy. Single points in PySCF, in a triple-zeta basis with diffuse functions (quadruple zeta for CCSD(T)), on ωB97X-D3(BJ) structures, with a shared spin–orbit shift and, unless the value is vertical, zero-point energy. A member may never have been made. Each ion has the lowest form that any start reached. Other isomers weren't searched for, and may lie lower. Thresholds of attachment aren't checked against measurements."], "members": [{"member": "e⁻ + ScOF → ScF⁻ + O (X = F)", "ωB97M-V": 5.76, "PBE0-D3(BJ)": 5.74, "r²SCAN-D4": 6.15, "B2GP-PLYP-D3(BJ)": 5.99, "CCSD(T)": 5.9}, {"member": "e⁻ + ScOCl → ScCl⁻ + O (X = Cl)", "ωB97M-V": 5.8, "PBE0-D3(BJ)": 5.81, "r²SCAN-D4": 6.22, "B2GP-PLYP-D3(BJ)": 6.05, "CCSD(T)": 5.95}, {"member": "e⁻ + ScOBr → ScBr⁻ + O (X = Br)", "ωB97M-V": 5.8, "PBE0-D3(BJ)": 5.81, "r²SCAN-D4": 6.22, "B2GP-PLYP-D3(BJ)": 6.04, "CCSD(T)": 5.94}, {"member": "e⁻ + ScO(OH) → Sc(OH)⁻ + O (X = OH, hydroxo)", "ωB97M-V": 6.06, "PBE0-D3(BJ)": 6.03, "r²SCAN-D4": 6.43, "B2GP-PLYP-D3(BJ)": 6.29, "CCSD(T)": 6.16}], "agreement": {"margin": 0.05, "all methods": {"on_each_member's_sign": {"agree": 4, "disagree": 0}, "on_each_pair's_order": {"agree": 3, "disagree": 0, "too_close_to_tell": 3}}, "PBE0-D3(BJ) against ωB97M-V": {"on_each_member's_sign": {"agree": 4, "disagree": 0}, "on_each_pair's_order": {"agree": 3, "disagree": 0, "too_close_to_tell": 3}, "mean_difference": -0.0075, "mean_absolute_difference_as_percent_of_the_mean_size": 0.3, "mean_absolute_difference_in_changes_between_members_as_percent_of_their_mean_size": 16.7}, "r²SCAN-D4 against ωB97M-V": {"on_each_member's_sign": {"agree": 4, "disagree": 0}, "on_each_pair's_order": {"agree": 3, "disagree": 0, "too_close_to_tell": 3}, "mean_difference": 0.4, "mean_absolute_difference_as_percent_of_the_mean_size": 6.8, "mean_absolute_difference_in_changes_between_members_as_percent_of_their_mean_size": 20.0}, "B2GP-PLYP-D3(BJ) against ωB97M-V": {"on_each_member's_sign": {"agree": 4, "disagree": 0}, "on_each_pair's_order": {"agree": 3, "disagree": 0, "too_close_to_tell": 3}, "mean_difference": 0.238, "mean_absolute_difference_as_percent_of_the_mean_size": 4.1, "mean_absolute_difference_in_changes_between_members_as_percent_of_their_mean_size": 7.8}, "CCSD(T) against ωB97M-V": {"on_each_member's_sign": {"agree": 4, "disagree": 0}, "on_each_pair's_order": {"agree": 3, "disagree": 0, "too_close_to_tell": 3}, "mean_difference": 0.133, "mean_absolute_difference_as_percent_of_the_mean_size": 2.3, "mean_absolute_difference_in_changes_between_members_as_percent_of_their_mean_size": 16.7}}}]}